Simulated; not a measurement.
{"material": "amorphous In₇₀Ga₃₀ oxide", "nominal_atomic_percent": {"Ga": 12.0, "In": 28.0, "O": 60.0}, "how_its_cells_were_made": "The learned potential PET-MAD-S 1.6 cooled 6 melts of about 100 atoms (starting temperature 3200 to 3800 K) at 73 to 210 K/ps, with its pressure corrected to DFT's, to 45% of their starting temperature, and then to 300 K in a few ps. VASP, in r²SCAN+rVV10 without spin, then relaxed each glass's atoms and volume at 0 K. Springs kept the hot anions from pairing. So fast a quench leaves more disorder than a real glass has, and the composition may really crystallise or unmix.", "cell": "Number 3 of 6. One cell's values scatter about the glass's.", "atoms_in_the_cell": {"Ga": 12, "In": 28, "O": 60}, "structure": {"method": "A learned potential's quench, last relaxed in r²SCAN+rVV10 by our DFT code.", "cubic_cell_side_angstrom": 10.962, "positions_angstrom": {"Ga": [[0.76, 1.59, 2.08], [8.35, 2.62, 7.12], [0.69, 3.16, 7.19], [4.16, 5.7, 10.82], [5.64, 0.76, 8.34], [9.0, 8.98, 1.6], [1.07, 9.43, 3.0], [4.19, 0.86, 3.47], [10.5, 1.61, 9.34], [8.53, 10.32, 9.34], [1.29, 0.76, 5.24], [2.64, 0.64, 8.06]], "In": [[3.56, 1.25, 10.95], [1.36, 4.03, 0.25], [1.12, 9.88, 10.53], [4.35, 6.62, 7.31], [6.78, 8.86, 7.09], [2.97, 3.49, 5.16], [0.69, 7.01, 0.88], [7.02, 0.27, 0.73], [0.22, 4.19, 3.47], [6.6, 7.84, 4.05], [9.27, 10.31, 4.35], [1.11, 6.9, 5.11], [6.86, 5.52, 8.65], [5.5, 3.26, 2.37], [4.08, 8.81, 1.89], [6.54, 4.7, 5.19], [8.24, 2.22, 3.2], [1.29, 6.54, 8.29], [6.51, 0.51, 5.43], [3.91, 3.73, 8.54], [5.9, 8.71, 10.27], [10.85, 9.42, 7.45], [9.34, 5.88, 6.38], [7.12, 3.01, 10.4], [3.64, 5.69, 2.86], [3.6, 9.28, 5.59], [8.43, 5.61, 1.9], [9.69, 4.83, 9.5]], "O": [[5.19, 10.46, 6.68], [10.46, 8.62, 0.48], [5.63, 1.48, 10.15], [2.99, 10.69, 9.63], [6.88, 1.55, 7.21], [4.12, 1.74, 7.88], [4.71, 4.25, 4.19], [5.9, 1.65, 3.84], [8.32, 3.95, 5.9], [3.12, 1.46, 4.82], [4.57, 7.49, 0.23], [7.42, 9.51, 5.04], [10.6, 3.11, 10.4], [10.5, 10.71, 9.28], [4.8, 7.35, 3.16], [4.06, 1.75, 1.91], [5.2, 10.17, 0.77], [8.69, 6.34, 8.33], [10.43, 5.68, 4.62], [5.94, 7.46, 8.52], [10.93, 4.82, 7.63], [8.71, 9.45, 7.72], [10.81, 7.46, 6.68], [0.85, 2.63, 5.36], [7.49, 6.55, 5.42], [1.32, 1.86, 8.44], [2.07, 8.5, 4.22], [3.07, 3.24, 10.41], [0.52, 5.78, 10.14], [1.31, 0.8, 0.54], [5.45, 4.86, 7.06], [2.56, 7.3, 6.65], [8.45, 1.2, 4.94], [2.47, 5.85, 1.05], [4.32, 10.03, 3.68], [8.07, 4.94, 10.96], [6.5, 10.16, 8.9], [1.64, 3.23, 2.2], [7.98, 3.67, 8.65], [7.9, 9.34, 10.91], [7.41, 4.25, 3.19], [1.12, 8.52, 8.94], [10.19, 2.45, 2.71], [5.48, 4.52, 9.84], [1.14, 0.28, 3.37], [2.49, 4.06, 7.05], [4.92, 4.94, 1.42], [7.87, 7.59, 2.3], [3.3, 5.86, 9.08], [10.29, 8.9, 3.17], [8.39, 10.65, 2.32], [1.99, 8.89, 1.44], [10.8, 10.58, 5.7], [8.42, 1.09, 10.1], [2.2, 10.59, 6.59], [5.2, 7.92, 5.87], [2.11, 5.22, 4.18], [7.11, 2.26, 1.41], [10.01, 2.13, 7.6], [10.53, 5.48, 1.82]]}}, "density": {"method": "The volume that VASP's r²SCAN+rVV10 gave after the learned potential's quench.", "known_error": "It was 4% from the measured density (root mean square) in 45 oxide glasses and dense films.", "g_per_cm3": 6.32}, "thermal_conductivity": {"method": "Calculated by the harmonic theory of Allen and Feldman, in r²SCAN+rVV10 without spin, by our plane-wave PAW DFT code. That relaxed the cell's atoms again at its volume, to 0.003 eV/Å, and found its force constants by perturbation theory, at 500 eV and Γ. They were interpolated to 4×4×4 wavevectors, with the long-ranged forces of the Born charges. A mode's diffusivity sums its couplings to the others by the heat flux, and we gave that sum's delta function a Gaussian's standard deviation of 1 meV, which is four spacings of the lower half of the modes. The modes have Bose–Einstein statistics, and the structure is frozen at every temperature. Anharmonicity, the long free paths of sound waves, any electrons' heat and a film's interfaces are left out.", "known_error": "It usually reads low, and it failed its check on films. For about 55 bulk oxide glasses at room temperature, it gave a median 0.8 of the measured value, and 0.65 to 1.1 for eight in ten. About a quarter of those were measured as diffusivities, which we multiplied by our own heat capacities. For 19 oxide and nitride films the median was 0.8 too, but that range was 0.5 to 1.6, and it predicted the changes between one laboratory's films no better than assuming none. In–Zn and In–Ga–Zn oxides read 0.45 to 0.75, and no oxide of Hf or Zr could be checked. Other temperatures are nearly unchecked, and the cold values can be much lower still, as Si₃N₄'s was at 100 K.", "at_300_k_w_per_m_k": 0.77, "along_x_y_and_z_at_300_k_w_per_m_k": [0.769, 0.745, 0.796], "by_temperature_w_per_m_k": {"100 K": 0.434, "150 K": 0.57, "200 K": 0.663, "250 K": 0.726, "300 K": 0.77, "400 K": 0.823, "500 K": 0.851, "600 K": 0.868}}, "dielectric_response": {"method": "Perturbation theory in r²SCAN+rVV10 by our DFT code, on a shifted 2×2×2 mesh, with the ions' part from the harmonic modes at Γ. One soft mode can dominate that part in a cell.", "known_error": "These weren't themselves checked against measurements. In 356 oxide cells both constants were a median 2% above those of a method in VASP, whose static constant erred by about 25% against measured oxides. That one was 1.6 to 1.8 times too high for five of nine films with much La or Zr, and only 0.4 to 0.6 of the four highest measured constants, those of Nb₂O₅, SrTa₂O₆, LaLuO₃ and a bismuth borate.", "electronic_dielectric_constant": 4.19, "static_dielectric_constant": 14.7, "mean_born_charges_e": {"Ga": 2.97, "In": 3.21, "O": -2.09}}, "notes_on_the_results": {"remarks": ["1 of the 6 melts showed Bragg peaks at first, and ended amorphous only when cooled again, faster."]}, "run_times": ["r²SCAN+rVV10 relaxation, perturbation theory with a field and Allen–Feldman sums in our DFT code (100 atoms): 713 s on 16 vCPUs (AMD EPYC)."]}